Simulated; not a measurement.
{"formula": "In2GeS", "space_group": "I-42d", "property": "piezoelectric response", "method": {"name": "r²SCAN+rVV10, from the Berry phases and stresses of strained cells, the Born charges and the vibrations at Γ, at 0 K, with the response to a field in r²SCAN", "program": "our DFT code", "known_error": "In our tests of r²SCAN on three crystals like wurtzite, d₃₃ was 2 to 20% from the measured one, and a soft crystal's coefficients, or those whose electrons' and atoms' parts largely cancel, can be much further off."}, "notes": ["The coefficients are the independent ones of one domain, in Voigt's notation, with x along a and y in the plane of a and b. e is for a held strain, and d for a free crystal."], "caution": "Some of these results are doubtful; see the notes after them.", "structure": {"cell": {"a": 5.979, "c": 12.264}, "sites": [["In", "8d", 0.2425, 0.25, 0.125], ["Ge", "4a", 0, 0, 0], ["S", "4b", 0, 0, 0.5]], "relaxed_in": "r²SCAN+rVV10", "starting_structure": "a calculated one from the Alexandria database"}, "values": {"largest_longitudinal_e_C_per_m2": 0.17, "largest_longitudinal_d_pC_per_N": 2.7, "largest_shear_d_pC_per_N": 5.6, "size_of_hydrostatic_d_pC_per_N": 0.0, "largest_longitudinal_g_mV_m_per_N": 18.0, "largest_thickness_coupling_k2_percent": 0.2, "largest_shear_thickness_coupling_k2_percent": 0.7, "largest_clamped_film_e31f_C_per_m2": 0.18, "largest_harvesting_figure_GPa": 0.2, "e_C_per_m2": {"e14": 0.18, "e36": 0.09}, "d_pC_per_N": {"d14": 5.6, "d36": 2.7}, "elastic_constants_GPa": {"C11": 70.2, "C12": 47.6, "C13": 44.5, "C33": 78.6, "C44": 31.2, "C66": 33.9}}, "ground_state": {"method": "r²SCAN+rVV10", "program": "our DFT code", "energy_above_hull_meV_per_atom": 33, "magnetic_order": "none"}, "repeats": [{"of": "piezoelectricity", "report": ["Piezoelectricity: no result. In r²SCAN+rVV10 the least direct gap is only 0.40 eV, and under 1 eV VASP's response needs more k-points than we give it time for."]}], "notes_on_the_results": {"notes": ["The longitudinal e is largest in size along (x, y, z) = (0.58, 0.58, 0.58), at +0.17 C/m². Of that, +0.99 comes from the electrons with the atoms held, and −0.82 from the atoms' shifts, to which the vibration at 229 cm⁻¹ (56% S, 27% In and 17% Ge, by kinetic energy) gives −0.59.", "A plate's most nearly longitudinal thickness vibration has a coupling k² of up to 0.2%, with the plate's normal along (x, y, z) = (0.59, 0.59, 0.56). Along it, the static permittivity with the cell held is 16.7, and the stiffness against stretching is 98 GPa. A shear thickness vibration's k² is up to 0.7%, with the normal along the lattice's [110]. Its motion is along (x, y, z) = (0.00, 0.00, 1.00), with an e of 0.18 C/m² in size and a stiffness at zero field of 31.2 GPa. The static permittivity along that normal is 15.9.", "In a film that its substrate holds in the plane, the transverse coefficient e₃₁,f, which is the charge on its faces for a stretch in the plane, is up to 0.18 C/m² in size, with the film's normal along a. With that normal, e₃₁,f is −0.18 C/m² for a stretch along (x, y, z) = (0.00, 0.71, −0.71), against +0.18 for one across that. Of the −0.18, −0.87 comes from the electrons with the atoms held, and +0.69 from the atoms' shifts, to which the vibration at 229 cm⁻¹ (56% S, 27% In and 17% Ge, by kinetic energy) gives +0.77. The harvesting figure e₃₁,f²/ε is up to 0.2 GPa, with the normal along a, where the film's relative permittivity is 15.9.", "In size, the largest longitudinal d is 2.7 pC/N, along (x, y, z) = (0.58, 0.58, 0.58). The largest voltage coefficient g of a plate with electrodes on its faces, which is d over the free crystal's permittivity, both along its normal, is 18.0 mV m/N, along (x, y, z) = (0.59, 0.59, 0.56). The largest shear coefficient of any cut is 5.6 pC/N in size, with the field along a, and the shear in the plane normal to the field. The crystal isn't polar, so an equal pressure on all sides gives no polarisation.", "The electrons' and the atoms' parts largely cancel, so e and the figures that follow from it are rough.", "The remaining notes are on the crystal's structure and ground state.", "In r²SCAN+rVV10, a gap as narrow as this crystal's is often half the real one, or less."]}, "run_times": {"this_property": ["Our DFT code, r²SCAN+rVV10 finite-difference Γ-point phonons with their ground state (8 atoms, 200 k-points): 54 s on 16 vCPUs (AMD EPYC).", "Our DFT code, r²SCAN DFPT permittivity and Born charges with their ground state (8 atoms, 200 k-points, further k-points of its own for the field's response): 33 s on 16 vCPUs (AMD EPYC).", "Our DFT code, r²SCAN+rVV10 single point with Berry-phase polarisation (8 atoms, 8×8×8 k-mesh): 95 s on 4 vCPUs (AMD EPYC).", "Our DFT code, r²SCAN+rVV10 single point with Berry-phase polarisation, 4 runs (8 atoms, 8×8×8 k-mesh): 40 to 54 s each on 16 vCPUs (AMD EPYC), summing to 3.3 min.", "Together these used 82 vCPU-minutes."]}}